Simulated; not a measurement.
{"material": "rutile TiO₂ with 1 Y for Ti and 1 Ta for Ti in 8 formula units, in the lowest arrangement found, stress-free", "wanted": "its permittivity, soft modes and gap, as a capacitor's dielectric", "series": ["rutile TiO₂ with 1 M for Ti and 1 Ta for Ti in 8 formula units, in the lowest arrangement found, stress-free: M changes", "rutile TiO₂ with 1 Y for Ti in 8 formula units, made neutral, in the lowest arrangement found, stress-free: what makes it neutral changes", "rutile TiO₂ with 1 Y for Ti and 1 M for Ti in 8 formula units, in the lowest arrangement found, stress-free: M changes", "rutile TiO₂ with n times 1 Y for Ti and 1 Ta for Ti, in the lowest arrangement found, stress-free: the share changes"], "method": "Plane-wave PAW DFT in VASP 6.6.1 (a patched build, r10), at 0 K and without spin, in a neutral periodic cell, Ti₆YTaO₁₆. It has a cutoff of 600 eV, mostly the GW potentials, a correction for Pulay stress, and 16 k-points, moved a quarter of a step off Γ. The learned potential PET-MAD relaxed all 4 distinct arrangements of the added and missing atoms. It then searched for distortions from 37 shaken starts, and PBEsol relaxed its lowest 3 minima and went on from the lowest. As the cell repeats, its added Y and Ta atoms form endless rows of sites under 4.7 Å apart. Each functional relaxed the atoms and the lattice itself, and went on downhill wherever a vibration at Γ was unstable, alone or with a strain, whose stiffness was taken from the learned potential. So only distortions with this cell's period were tried. Force constants are by central differences: along all 69 directions in PBEsol, and along the soft and polar ones (13 in r²SCAN+rVV10 and 16 in the LDA) in the others, with PBEsol's between the rest. Optical permittivities and Born charges are by perturbation theory, which VASP doesn't have for meta-GGAs. So each permittivity that is labelled r²SCAN+rVV10 has that functional's structure and forces, but PBEsol's optical part and Born charges on that structure. For fields of 1 MV/cm, the atoms are relaxed at fixed strain under the field's forces on their zero-field Born charges, with the symmetry that the field leaves. Gaps are on a finer mesh through Γ. A hybrid's is for the r²SCAN+rVV10 structure, as PBEsol's gap there plus the hybrid's change from it on a coarse mesh. The dielectric-dependent hybrid is PBE0 with its share of exact exchange set to 1 over PBEsol's mean optical permittivity there.", "definitions": "Permittivities are relative and at fixed strain, for one domain with classical ions at 0 K, and have no part from moving walls, hopping defects or carriers. a, b and c are the conventional axes of the ideal rutile structure, as this cell deforms them. Where it shears them, values along a, b and c are along the three perpendicular directions that lie nearest to them. A mean is a third of the trace. A numerical range is for every force constant being 0.1 eV/Å² stiffer or softer, and a permittivity is given as over a value where a direction that carries a dipole is too flat to resolve. The permittivity between two fields is the change in electric displacement over the change in field, each applied to the relaxed cell. An axis's soft mode is the lowest transverse vibration that gives at least a tenth of the ions' permittivity along it, or else the one that gives most. Where several give about a tenth, a slight change in the forces can change which that is. A negative frequency is an imaginary one. A polar distortion is one that allows a polarisation which the ions on their ideal sites wouldn't, and may be only a dopant's off-centring. Shifts are from the nearest ideal sites, less the anions' mean shift. Their polarisation has no part from the electrons, and includes that of the atoms that move around a dopant or vacancy, which isn't ferroelectricity. Space groups hold within 0.012 Å, and coordinations are Hoppe's effective ones. A cell's framework is the bonds of the cations on Ti's sites, up to 1.3 times each one's mean length. The cell counts as its phase while it keeps most of the ideal framework's bonds, gains few others, and keeps roughly its shape, so it may be tilted, distorted, or rebuilt around a dopant.", "known_errors": ["Against measurements, where the first method is judged by marks that were set beforehand. In these checks alone, a cell with any polar distortion counts as having a 1/ε of 0, since none of the measured crystals is ferroelectric.", "1/ε of rutile, anatase, SnO₂ and GeO₂ at room temperature, in r²SCAN+rVV10, PBEsol and the LDA: 7 values are off by a mean 27%, 31% and 21%, or with signs −23%, −31% and −19% (mark 20%). That misses.", "1/ε of rutile, titanates and BaZrO₃ under 50 K, in r²SCAN+rVV10, PBEsol and the LDA: 6 values are off by a mean 32%, 49% and 31%, or with signs −27%, −49% and −2.7% (mark 20%). That misses.", "1/ε between undoped oxides or their axes, in r²SCAN+rVV10, PBEsol and the LDA: 20 changes are off by 23%, 24% and 26% of their mean size (mark 50%); the sign is right in 20, 20 and 20 of 20 (mark 80%). That passes. Scored again afterwards, with each polar cell's own permittivity: 20 changes are off by 24%, 26% and 26% of their mean size; the sign is right in 20, 19 and 20 of 20.", "1/ε with doping or alloying, in rutile, perovskites and MgO, where Al in rutile has only a sign, in r²SCAN+rVV10, PBEsol and the LDA: 7 changes are off by 132%, 122% and 136% of their mean size (mark 50%); the sign is right in 8, 5 and 7 of 10 (mark 80%). That misses. Scored again afterwards, with each polar cell's own permittivity: 7 changes are off by 62%, 72% and 63% of their mean size; the sign is right in 8, 6 and 7 of 10.", "SrTiO₃'s permittivity between ±1 MV/cm at room temperature, from a fit that is probably extrapolated, and which of two directions in rutile a field lowers more, in r²SCAN+rVV10, PBEsol and the LDA: 1 value is off by 39%, 54% and 17%, or with signs 39%, 54% and 17% (mark 30%); the sign is right in 1, 1 and 1 of 1 (mark 100%). That misses.", "Undoped oxides' soft modes at room temperature, in r²SCAN+rVV10, PBEsol and the LDA: 11 values are off by a mean 17%, 27% and 15%, or with signs −14%, −27% and −9% (mark 15%). That misses.", "Undoped oxides' lattice constants at room temperature, in r²SCAN+rVV10, PBEsol and the LDA: 12 values are off by a mean 0.2%, 0.3% and 1.2%, or with signs −0.2%, −0.3% and −1.2% (mark 0.5%). That passes.", "Undoped oxides' optical permittivity, which for the first method is PBEsol's on its structure, in r²SCAN+rVV10, PBEsol and the LDA: 7 values are off by a mean 15%, 16% and 15%, or with signs 15%, 16% and 15% (mark 10%). That misses.", "Undoped oxides' gaps, mostly optical ones, in HSE06, the dielectric-dependent hybrid, r²SCAN+rVV10, PBEsol and the LDA: 18 values are off by a mean 8%, 6%, 29%, 42% and 40%, or with signs −2.6%, 3.0%, −29%, −42% and −40% (mark 10%); 11 changes are off by 38%, 20%, 38%, 48% and 43% of their mean size (mark 50%); the sign is right in 10, 11, 10, 9 and 10 of 11 (mark 80%). That passes.", "Undoped rutile TiO₂ is much too soft here. Its permittivity in r²SCAN+rVV10 is about 270 along a and 440 along c, against a measured 90 and 167 at room temperature, and 115 and 251 at 4 K (Samara and Peercy). So it probably turns polar too readily with strain or dopants. In PBEsol even the stress-free crystal distorts, by its vibration at (½, ½, ¼), which the real one doesn't.", "A ferroelectric cell's permittivity is that of one frozen domain. So a dopant or strain that makes it more polar can lower it here, and yet raise it at room temperature, by bringing the Curie point nearer. No such permittivity has a check against measurements.", "A finer k-mesh moved a soft mode's force constant by up to 0.1 eV/Å² in rutile, anatase and SrTiO₃, which is about 3% of a permittivity of 100, and 30% of one of 1,000. Equivalent axes can differ by as much. Four cases were repeated whole on finer meshes, which moved their gaps by under 1%.", "In the first 63 repeats in Quantum ESPRESSO, with other potentials, PBEsol's 1/ε differed by a median 3%. Soft crystals differed more: KTaO₃'s permittivity was about 330 here and 2,500 there, and BaO's 109 and 75.", "A doped cell is one arrangement, and not an average over them. So the arrangement, and the cell's shape, can decide the sign of a change, and of a trend with the share.", "The learned potential slightly favours polar forms. Of the first 135 cells that were searched again from another seed, two ended lower, by 1 and 4 meV per formula unit. "], "doubts": ["Some of these results are doubtful; see the notes after them."], "mean_static_permittivity": {"LDA": 113}, "principal_static_permittivities": {"LDA": [86.0, 107, 145]}, "its_share_of_the_ions'_permittivity": {"LDA": [0.18, 0.18, 0.43]}, "gap_eV": {"LDA": 2.02, "HSE06": 3.61, "dielectric-dependent hybrid": 3.43}, "dielectric-dependent_hybrid's_share_of_exact_exchange": 0.152, "space_group": {"r²SCAN+rVV10": "Cm, with a polar distortion", "PBEsol": "Cm, with a polar distortion", "LDA": "Cm, with a polar distortion"}, "a_b_c_A": {"LDA": [4.65, 4.65, 3.004]}, "angles_deg": {"LDA": [90.1, 89.9, 91.6]}, "volume_per_formula_unit_A3": {"LDA": 32.47}, "polarisation_of_the_ions'_shifts_by_formal_charges_uC_per_cm2": {"LDA": 3.2}, "changes": {"from": "rutile TiO₂, stress-free", "1000 over the mean static permittivity": {"LDA": 4.8, "methods_agree_on_the_sign": "yes"}, "the gap, in eV": {"LDA": 0.18, "HSE06": 0.21, "dielectric-dependent hybrid": 0.43, "methods_agree_on_the_sign": "yes"}}, "notes_on_the_results": {"doubts": ["In r²SCAN+rVV10 and PBEsol a vibration that carries a dipole is so soft that the static permittivity along b (the most polarisable axis in PBEsol) is uncertain by more than 20%.", "In r²SCAN+rVV10, PBEsol and the LDA the cell is polar, so its permittivity may be a frozen ferroelectric's, and far from that at room temperature."]}, "run_times": ["a search with the learned potential PET-MAD, 3 runs (24 atoms): 76 to 168 s each on 16 vCPUs (AMD EPYC, Intel Xeon).", "PBEsol relaxation in VASP, 14 runs (24 atoms): 99 to 1,289 s each on 16 vCPUs (AMD EPYC, Intel Xeon).", "PBEsol forces on displaced atoms in VASP, 14 runs (24 atoms): 679 to 1,650 s each on 16 vCPUs (AMD EPYC, Intel Xeon).", "r²SCAN+rVV10 relaxation in VASP, 3 runs (24 atoms): 477 to 1,074 s each on 16 vCPUs (AMD EPYC).", "PBEsol permittivity and Born charges by perturbation theory in VASP, 3 runs (24 atoms): 580 to 1,309 s each on 16 vCPUs (AMD EPYC).", "r²SCAN+rVV10 forces on displaced atoms in VASP, 10 runs (24 atoms): 591 to 1,376 s each on 16 vCPUs (AMD EPYC, Intel Xeon).", "r²SCAN+rVV10 relaxation under constant forces in VASP, 6 runs (24 atoms): 702 to 2,024 s each on 16 vCPUs (AMD EPYC).", "r²SCAN+rVV10 levels on a fine mesh in VASP (24 atoms): 428 s on 16 vCPUs (Intel Xeon).", "PBEsol relaxation under constant forces in VASP, 2 runs (24 atoms): 452 to 723 s each on 16 vCPUs (AMD EPYC, Intel Xeon).", "PBEsol levels on a fine mesh in VASP, 4 runs (24 atoms): 266 to 450 s each on 16 vCPUs (AMD EPYC).", "LDA relaxation in VASP, 3 runs (24 atoms): 163 to 684 s each on 16 vCPUs (AMD EPYC, Intel Xeon).", "LDA forces on displaced atoms in VASP, 6 runs (24 atoms): 215 to 856 s each on 16 vCPUs (AMD EPYC, Intel Xeon).", "LDA permittivity and Born charges by perturbation theory in VASP (24 atoms): 1,257 s on 16 vCPUs (Intel Xeon).", "LDA relaxation under constant forces in VASP, 2 runs (24 atoms): 653 to 810 s each on 16 vCPUs (AMD EPYC, Intel Xeon).", "LDA levels on a fine mesh in VASP (24 atoms): 294 s on 16 vCPUs (AMD EPYC).", "HSE06 single point in VASP, 3 runs (24 atoms): 1,064 to 1,990 s each on 32 vCPUs (AMD EPYC, Intel Xeon).", "dielectric-dependent hybrid single point in VASP (24 atoms): 982 s on 32 vCPUs (AMD EPYC).", "a search with the learned potential PET-MAD (24 atoms): 139 s on 32 vCPUs (AMD EPYC)."]}